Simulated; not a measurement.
{"formula": "BaPdP", "space_group": "P2_1/c", "property": "orbital make-up of the electronic states", "method": {"name": "r²SCAN+rVV10, with Löwdin's projections of the states", "program": "our DFT code", "known_error": "In our tests on 61 crystals, our DFT code and VASP agreed within 0.05 eV on a centre and 1 point on a share nine times in ten, but another choice of orbitals often changes a share by 10 to 60% of itself, and typically moves a centre by 0.1 eV, or by 0.3 for an early metal's d and 0.7 for a metal's p."}, "notes": ["Our DFT code projects the states on free atoms' orbitals, made orthogonal by Löwdin's method, and our own script averages over energy, so counts and shares are approximate.", "A shell's centre is the mean energy of the middle 80% of its filled states, over all its element's atoms, and its marks are the means around their 10% and 90% points. Its count includes its share of the bonds, so a formally empty shell has one too.", "Energies are from the valence-band top, and states are counted down to −12 eV, or −17 for Ba 5p and P 3p. A shell may have gaps between its marks, so its centre is a mean and needn't be a level. Weight in a distant band can pull a mark far out, and the centre too.", "The shares of the highest filled and the lowest empty state are means over any states that are degenerate with them. Those within 0.3 eV can differ, since a flatter band nearby can outweigh that state.", "The rest of the states lies in shells that aren't named, such as most elements' outer s, or in no orbital, as between the atoms. Most metals' empty p shells aren't projected on, so their neighbours' counts and shares take in part of that weight.", "The empty d shell of Ba is projected on for the shares, and not for the counts.", "The d shell of Ba is wide enough to take in part of the neighbours' states, so its weight in the filled states can be too high.", "These states are calculated without spin–orbit coupling, which would split Ba 5p."], "caution": "The crystal's structure or ground state is in some doubt; see the notes after the results.", "values": {"filled_shells": {"Ba 5p": {"electrons_per_atom": 6.0, "centre_eV": -13.89, "lower_mark_eV": -14.4, "upper_mark_eV": -13.2}, "Pd 4d": {"electrons_per_atom": 9.3, "centre_eV": -3.69, "lower_mark_eV": -5.5, "upper_mark_eV": -2.0}, "P 3p": {"electrons_per_atom": 4.3, "centre_eV": -3.02, "lower_mark_eV": -5.6, "upper_mark_eV": -0.7}}, "shares_within_0.3_eV_of_the_valence_band_top_percent": {"P 3p": 46, "Pd 4d": 25, "Ba 5d": 19, "the rest": 10}, "shares_within_0.3_eV_of_the_conduction_band_bottom_percent": {"P 3p": 37, "Pd 4d": 31, "Ba 5d": 24, "the rest": 8}, "shares_of_the_highest_filled_state_percent": {"P 3p": 48, "Pd 4d": 24, "Ba 5d": 15, "the rest": 13}, "shares_of_the_lowest_empty_state_percent": {"P 3p": 39, "Pd 4d": 34, "Ba 5d": 20, "the rest": 7}}, "structure": {"cell": {"a": 6.209, "b": 7.78, "c": 7.862, "beta": 128.26}, "sites": [["Ba", "4e", 0.1295, 0.0189, 0.3178], ["Pd", "4e", 0.5002, 0.623, 0.38], ["P", "4e", 0.4258, 0.6741, 0.6378]], "relaxed_in": "r²SCAN+rVV10", "starting_structure": "a calculated one from the Materials Project"}, "ground_state": {"method": "r²SCAN+rVV10", "program": "our DFT code", "energy_above_hull_meV_per_atom": 9, "magnetic_order": "none"}, "notes_on_the_results": {"notes": ["The highest energy at which Ba 5p holds most of the states is −13.48 eV, and the next band begins 1.85 eV above that.", "The remaining notes are on the crystal's structure and ground state.", "The crystal lies 9 meV per atom above another structure of this formula, one built by analogy with a form of BaPtP, in space group P2_13.", "In r²SCAN+rVV10, a gap as narrow as this crystal's is often half the real one, or less."]}, "run_times": {"this_property": ["Our DFT code, r²SCAN+rVV10 single point with density of states, 2 runs (12 atoms, 100 k-points, 567-point k-mesh for the density of states): 24 to 47 s each on 16 vCPUs.", "Of these, the runs added for the analysis of the shells (methods run: r²SCAN+rVV10) used 6.4 vCPU-minutes.", "Of these, the runs added for the analysis of the band edges (methods run: r²SCAN+rVV10) used 13 vCPU-minutes.", "A calculation may also rest on runs that weren't added for it."]}}